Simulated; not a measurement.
{"formula": "KCu2H3Se2O10", "space_group": "C2/m", "property": "band gap", "method": {"name": "HSE06, without phonons or spin–orbit coupling", "program": "dft", "known_error": "In our tests on nine magnetic oxides of copper, HSE06's gap was always wider than the measured one, by 1.4 eV on average."}, "notes": ["The least direct gap is taken within one spin.", "Excitations within a partly filled d shell can absorb light far below this gap.", "Coordinates of k are in the reciprocal axes of the conventional cell.", "The remaining notes are on the crystal's structure and ground state.", "r²SCAN can choose the wrong magnetic order, or give one to a crystal that really has none."], "caution": "The crystal's structure or ground state is in some doubt; see the notes after the results.", "values": {"band_gap_eV": 3.89, "gap_type": "indirect", "valence_top_at": "zone-boundary point k = (0, 0, 0.5)", "conduction_bottom_at": "zone-boundary point k = (1, 0, 0)", "least_direct_gap_eV": 3.93, "least_direct_gap_at": "zone-boundary point k = (0, 0, 0.5)", "sizes_of_the_largest_moments_within_atomic_spheres_μB": {"Cu": 0.79}}, "structure": {"cell": {"a": 9.129, "b": 6.422, "c": 7.897, "beta": 117.76}, "sites": [["K", "2a", 0, 0, 0], ["Cu", "4f", 0.25, 0.25, 0.5], ["H", "2c", 0, 0, 0.5], ["H", "4i", 0.197, 0, 0.7066], ["Se", "4i", 0.4229, 0, 0.2119], ["O", "4i", 0.1508, 0, 0.5673], ["O", "4i", 0.3024, 0, 0.9829], ["O", "4i", 0.3134, 0, 0.329], ["O", "8j", 0.0412, 0.2876, 0.2709]], "relaxed_in": "r²SCAN", "starting_structure": "a calculated one from the Materials Cloud three-dimensional crystals database, as copied in the data set Massive Atomic Diversity"}, "ground_state": {"method": "r²SCAN", "program": "dft", "energy_above_hull_meV_per_atom": 0, "band_gap_eV": 1.08, "magnetic_order": "ferromagnetic", "kind_of_order_is_decided_in_this_method": false}, "notes_on_the_results": {"notes": ["Both edges belong to the minority spin.", "The remaining notes are on the crystal's structure and ground state.", "The magnetic order is undecided, since the lowest states are too close to rank with confidence."]}, "run_times": {"this_property": ["HSE06 single point with band energies (18 atoms, 45 k-points, bands at 6 k-points, spin-polarised): 60 s on 16 vCPUs (AMD EPYC)."]}}